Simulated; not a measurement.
{"formula": "Zn3MoN4", "space_group": "Pmn2_1", "property": "barrier to an ion's migration", "of": {"ion": "Zn", "charge": 2, "mechanism": "interstitial", "path": "the easiest"}, "method": {"name": "HSE06 in a supercell, on paths from nudged elastic bands in the learned potential PET-MAD", "program": "The DFT code, with UPET 0.3.1 and ASE 3.30 for the paths", "known_error": "In our tests on 21 barriers of charged defects in insulators, nearly all of them vacancies, HSE06 missed the measured one by 0.16 eV on average and was too low in 17, where r²SCAN missed by 0.13 eV."}, "notes": ["The barrier is the least energy, above the lowest form of one isolated interstitial, at which the hops that were found join into an endless path. The energy to make the interstitial, its binding to other defects, and zero-point motion are left out.", "The supercell has 64 atoms and repeats every 10.1 Å, with the crystal's lattice held. The interstitial is made by adding Zn²⁺, against a uniform background charge, so no polaron goes with it. The lattice is r²SCAN's, and HSE06's own could give another barrier. The potential has no notion of charge, so its own energies may be those of another charge.", "The potential's own figures, the hops' lengths and the size corrections come from structures that the learned potential PET-MAD relaxed and DFT didn't. The potential was trained on r²SCAN, and has no notion of charge.", "Each energy has its own size correction, for the strain between the defect and its periodic copies, which the potential finds in a cell of 256 atoms.", "HSE06 samples the supercell's whole zone with one special k-point.", "The search follows a limited number of forms and hops, and can miss a lower path.", "Fixed settings of the search for hops, unless a run says otherwise: BFGS relaxes the defect's forms to 0.015 eV/Å or for 150 steps, whichever comes first. Each hop is first relaxed halfway along, in up to 5 of the roomiest ways past the atoms in between. Only hops that may bear on a barrier, and a few more, get a band, by one of those ways. Another way gets one only if its middle lies below that band's top, so a lower way can be missed. A band starts with 5 to 9 images between its ends, and has springs of 1 eV/Å² and the improved tangent. FIRE moves it to 0.3 eV/Å or for 25 steps, and then, with its top image climbing and looser limits for the others, to 0.04 eV/Å or for 80 steps. A band that passes a resting place is split there. A top image that hasn't settled is then moved on its own, by BFGS. A hop is given up if its ends relax to other places, if over 0.12 eV/Å is left on its top image, or if an atom jumps over 2.2 Å between images. In a larger cell BFGS relaxes each form and saddle to 0.01 eV/Å or for 110 steps, with a saddle kept from moving along its unstable mode, or along its band if none is found. It counts as lost there if its fastest atom's distance to one of its 4 nearest neighbours changes by over 0.3 Å. Any band still running 120 minutes into the search is stopped, and so is any relaxation at 180 minutes.", "Fixed settings of the denser bands in PET-MAD: up to 12 hops that still have no saddle, and may decide the easiest path or the barrier that was asked for, get such bands from two starts, and keep the lower. Those have 7 to 35 images between their ends, whatever number the run has set, and springs of 5 eV/Å². FIRE moves them whole for up to 250 steps, and only then do their top images climb, by BFGS. They are given up 220 minutes into the search, and in this potential the search's other two limits on time are 180 minutes longer than usual.", "Fixed settings of DFT's correction of a hop: it takes up to 10 quasi-Newton steps, which start from the potential's force constants and move no atom over 0.2 Å. They end once the next is predicted to change the energy by under 0.02 eV, or 0.06 after the last that is allowed, and that change is added. A saddle whose first forces reach 0.15 eV/Å (rms) is also tested by a step off it, if any step is left. HSE06 takes its own such steps after the semilocal functional's, from that one's geometry and force constants wherever it has settled the cell.", "The remaining notes are on the crystal's structure and ground state.", "The gap in r²SCAN is typically 20 to 30% too narrow, by our tests."], "values": {"barrier_eV": 0.31, "path_crosses_the_crystal": "in the ac plane", "hops_calculated_in_DFT": [{"between": "form B and form B", "atoms_move_by_Å": [2.39, 2.25], "saddle_above_the_lowest_form_eV": 0.31}], "energy_above_the_lowest_form_eV": {"form B": 0.0, "form A": 0.08}, "neighbours_of_the_ion_that_moves_farthest": {"at_the_limiting_saddle": "3 N at 1.87 to 2.04 Å and 3 Zn at 2.38 to 2.49 Å", "nearest_other_atom_there": "N at 2.80 Å", "nearest_N_there_had_they_not_moved": "1.76 to 2.13 Å", "nearest_N_when_it_is_on_its_lattice_site": "4 at 2.03 Å"}, "size_correction_in_the_barrier_eV": -0.02, "by_the_learned_potential_alone": {"barrier_eV": 0.3, "energies_along_the_limiting_hop_without_size_correction_eV": [0.05, 0.18, 0.2, 0.26, 0.33, 0.25, 0.06], "limiting_hop_bows_by_Å": 0.6}}, "structure": {"cell": {"a": 6.499, "b": 5.622, "c": 5.297}, "sites": [["Zn", "2a", 0, 0.1669, 0], ["Zn", "4b", 0.2486, 0.3323, 0.4989], ["Mo", "2a", 0, 0.8299, 0.5001], ["N", "2a", 0, 0.1429, 0.6163], ["N", "2a", 0, 0.8289, 0.1505], ["N", "4b", 0.2368, 0.6735, 0.6158]], "relaxed_in": "r²SCAN", "starting_structure": "a calculated one from the Materials Project"}, "ground_state": {"method": "r²SCAN", "program": "dft", "energy_above_hull_meV_per_atom": 0, "magnetic_order": "none"}, "notes_on_the_results": {"notes": ["As the potential relaxes it, without DFT, the interstitial can rest in several forms. Form A is at (0.00, 0.47, 0.19), with 3 N at 1.91 to 1.98 Å, 1 Mo at 2.69 Å and 5 Zn at 2.39 to 2.56 Å. Form B, which is 0.04 eV higher, is at (0.00, 0.46, 0.80), with 3 N at 1.99 to 2.14 Å, 2 more N at 2.45 Å, 1 Mo at 2.68 Å and 5 Zn at 2.35 to 2.58 Å. Form C, which is 0.58 eV higher, is at (0.25, 0.01, 0.26), with 3 N at 1.99 Å, 2 Mo at 2.48 Å and 4 Zn at 2.44 to 2.53 Å.", "The potential's figures are counted from its own lowest form, which it puts 0.04 eV below the one that is lowest in HSE06.", "For comparison, r²SCAN by the DFT code puts the limiting saddle 0.25 eV above the same form of the interstitial, with the same correction for the cell's size, where HSE06 has 0.31.", "On the interstitial as r²SCAN had relaxed it, HSE06 found forces of 0.45 eV/Å (rms), and took 1 step, which moved atoms by up to 0.03 Å. On the saddle as r²SCAN had relaxed it, HSE06 found forces of 0.46 eV/Å (rms), and took 1 step, which moved atoms by up to 0.06 Å.", "Of 40 candidate hops, the potential has a finished band for 29. The search dropped 4 of the 40 beforehand, for lying over about 5 eV halfway or for sliding to another resting place. With no correction for the cell's size, it has the limiting hop's top at 0.33 eV. The lowest hops that this calculation left to the potential are one from form B to form A, of 2.07 Å along c, with its top at 0.40 eV; one from form B to form C, in which 2 atoms move together, by 2.39 and 2.24 Å, at 0.60 eV; one from form A to form C, in which 2 atoms move together, by 2.28 and 1.99 Å, at 0.62 eV. Those with no finished band include one from form B to form A, in which 2 atoms move, by 4.04 and 1.97 Å, whose roughly relaxed middle lies at 0.41 eV.", "In the supercell the potential has 0.33 eV for the saddle that limits its own easiest path, and on the same structures, with no atom moved, a second potential, PET-OMat, has 0.28 eV."]}, "run_times": {"this_property": ["HSE06 single point, 8 runs: from 15 s (16 atoms, 36 k-points) to 47 s (65 atoms, 1 k-point, charged cell) on 16 vCPUs (AMD EPYC), summing to 4.3 min.", "r²SCAN single point, 7 runs: from 11 s (16 atoms, 36 k-points) to 18 s (65 atoms, 1 k-point, charged cell) on 4 vCPUs (AMD EPYC), summing to 1.8 min.", "The learned potential PET-MAD, relaxations and nudged elastic bands for an interstitial's hops, then single points of the smaller cell in PET-OMat (65 atoms, at least 29 paths, minima and saddles relaxed again with 257 atoms): 1.9 h on 16 vCPUs (AMD EPYC).", "The learned potential PET-MAD, finite-difference Hessian to precondition DFT's steps, 3 runs (65 atoms): 66 to 69 s each on 4 vCPUs (AMD EPYC), summing to 3.4 min.", "Together these used 32 vCPU-hours."]}}